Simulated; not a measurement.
{"formula": "HfZr2Pd2", "space_group": "P4/mbm", "property": "relaxed structure and formation energy", "method": {"name": "r²SCAN", "program": "dft", "known_error": "On alloys and other crystals with few anions or none in our tests, it missed measured formation enthalpies by 0.05 eV per atom and volumes by 1.5% on average. Its competing phases and elements may have used any of our builds. Put on one zero, their energies agreed within 0.13 meV per atom in nine of ten, but about one magnetic run in fifty ended in another state."}, "notes": ["A learned potential took the relaxation's first steps, and DFT finished it. No distortion of lower symmetry was looked for, except any that an order of spins or orbitals brings, so the crystal may be unstable against one.", "The values with spin–orbit coupling rest on a further run, with no atom moved. All the others leave it out.", "The hull is built from a list of measured and predicted phases of these elements, in the same method. Most of those were relaxed by a learned potential and then loosely by DFT, which in a few left the potential's cell as it was.", "In our tests the cohesive energies of 22 transition metals missed by 0.4 eV per atom on average, and a compound carries its elements' errors in proportion.", "The states at the Fermi level are averaged over about 0.1 eV.", "The formation energy is relative to hcp Hf, ω-Zr (lower in r²SCAN than its usual form) and fcc Pd (ferromagnetic in r²SCAN, unlike the real metal; the moments lower that metal by about 10 meV per Pd atom).", "Our list of phases has no other structure of this formula, so none was compared."], "caution": "Some of these results are doubtful; see the notes after them.", "structure": {"cell": {"a": 7.652, "c": 3.35}, "sites": [["Hf", "2a", 0, 0, 0], ["Zr", "4h", 0.1718, 0.6718, 0.5], ["Pd", "4g", 0.3724, 0.8724, 0]], "relaxed_in": "r²SCAN", "before_relaxation": {"source": "a calculated one from the Alexandria database", "space_group": "P4/mbm", "cell": {"a": 7.689, "c": 3.364}, "sites": [["Hf", "2a", 0, 0, 0], ["Zr", "4h", 0.1719, 0.6719, 0.5], ["Pd", "4g", 0.3724, 0.8724, 0]]}}, "values": {"formation_energy_eV_per_atom": -0.507, "energy_above_hull_meV_per_atom": 68, "cohesive_energy_eV_per_atom": 5.7, "band_gap_eV": 0.0, "states_at_fermi_level_per_eV_per_atom": 0.89, "unenhanced_sommerfeld_coefficient_mJ_per_K2_per_mol_of_atoms": 2.09, "density_g_per_cm3": 9.71, "volume_Å3_per_atom": 19.62, "magnetic_order": "none", "formation_energy_with_spin_orbit_eV_per_atom": -0.508, "band_gap_with_spin_orbit_eV": 0.0, "states_at_fermi_level_with_spin_orbit_per_eV_per_atom": 0.91, "dimensions_of_bonding": 3, "is_polar": false, "nearest_neighbours_Å": {"Zr–Pd": 2.74, "Hf–Pd": 3.01}, "neighbours": {"Hf": "4 Pd at 3.01 Å, 8 Zr at 3.29 Å and 2 Hf at 3.35 Å", "Zr": "6 Pd (2 at 2.74 and 4 at 2.86 Å), 4 Hf at 3.29 Å and 2 Zr at 3.35 Å", "Pd": "6 Zr (2 at 2.74 and 4 at 2.86 Å), 1 Pd at 2.76 Å and 2 Hf at 3.01 Å"}, "lowest_mixture_of_other_formulas": [{"formula": "HfZrPd", "space_group": "I4mm", "share_of_atoms": 0.6, "formation_energy_eV_per_atom": -0.505, "structure_is_from": "Alexandria"}, {"formula": "ZrPd", "space_group": "Cmcm", "share_of_atoms": 0.4, "formation_energy_eV_per_atom": -0.68, "structure_is_from": "the Materials Project"}], "energy_above_that_mixture_meV_per_atom": 68}, "notes_on_the_results": {"notes": ["In a separate calculation of its elastic constants at 0 K, a strain lowered the structure's energy, so it came out mechanically unstable. These values are for it undistorted.", "No lower state came from starting with parallel or opposed spins."]}, "run_times": {"relaxation_and_ground_state": ["The learned potential PET-MAD, first guess at the structure, which DFT may not use (10 atoms): 14 s on 4 vCPUs (Intel Xeon).", "r²SCAN single point, 10 runs (10 atoms): from 12 s (192 k-points, light settings) to 41 s (192 k-points, spin-polarised, light settings) on 4 vCPUs (Intel Xeon), summing to 4.6 min.", "r²SCAN single point, 6 runs (spin-polarised, light settings): from 7 s (10 atoms, 192 k-points) to 16 s (20 atoms, 96 k-points) on 16 vCPUs (AMD EPYC), summing to 60 s.", "r²SCAN relaxation (10 atoms, 192 k-points, 5 steps): 40 s on 4 vCPUs (Intel Xeon).", "r²SCAN single point with band energies (10 atoms, 216 k-points, bands at 138 k-points): 8 s on 16 vCPUs (AMD EPYC).", "r²SCAN single point with density of states (10 atoms, 108 k-points, 864-point k-mesh for the density of states): 34 s on 4 vCPUs (Intel Xeon).", "r²SCAN+SOC single point with density of states (10 atoms, 108 k-points, 864-point k-mesh for the density of states): 16 s on 16 vCPUs (AMD EPYC).", "Together these used 47 vCPU-minutes."]}}